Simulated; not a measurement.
{"formula": "Ba2BrCl3", "space_group": "P-4m2", "property": "relaxed structure and formation energy", "method": {"name": "r²SCAN+rVV10", "program": "dft"}, "notes": ["A learned potential took the relaxation's first steps, and DFT finished it. No distortion of lower symmetry was looked for, except any that an order of spins or orbitals brings, so the crystal may be unstable against one.", "The hull is built from a list of measured and predicted phases of these elements, in the same method. Most of those were relaxed by a learned potential and then loosely by DFT, which in a few left the potential's cell as it was.", "A label such as Cl1 counts that element's sites, in the structure's order.", "The formation energy is relative to bcc Ba, solid Br₂ and Cl₂ molecules.", "Our list of phases has no other structure of this formula, so none was compared.", "The gap of a halide in r²SCAN+rVV10 is typically 25 to 35% too narrow, by our tests."], "structure": {"cell": {"a": 5.224, "c": 7.391}, "sites": [["Ba", "2g", 0, 0.5, 0.2574], ["Br", "1a", 0, 0, 0], ["Cl", "1b", 0.5, 0.5, 0], ["Cl", "1c", 0.5, 0.5, 0.5], ["Cl", "1d", 0, 0, 0.5]], "relaxed_in": "r²SCAN+rVV10", "before_relaxation": {"source": "a calculated one from the Open Quantum Materials Database", "space_group": "P-4m2", "cell": {"a": 5.277, "c": 7.486}, "sites": [["Ba", "2g", 0, 0.5, 0.2579], ["Br", "1a", 0, 0, 0], ["Cl", "1b", 0.5, 0.5, 0], ["Cl", "1c", 0.5, 0.5, 0.5], ["Cl", "1d", 0, 0, 0.5]]}}, "values": {"formation_energy_eV_per_atom": -2.884, "energy_above_hull_meV_per_atom": 46, "cohesive_energy_eV_per_atom": 4.53, "band_gap_eV": 5.57, "gap_is_direct": true, "least_direct_gap_eV": 5.57, "density_g_per_cm3": 3.79, "volume_Å3_per_atom": 33.62, "magnetic_order": "none", "dimensions_of_bonding": 3, "is_polar": false, "nearest_neighbours_Å": {"Ba–Cl": 3.17, "Ba–Br": 3.23}, "neighbours": {"Ba": "6 Cl (4 at 3.17 and 2 at 3.23 Å) and 2 Br at 3.23 Å [BaCl₆Br₂ cube]", "Br": "4 Ba at 3.23 Å", "Cl1": "4 Ba at 3.23 Å", "Cl2": "4 Ba at 3.17 Å", "Cl3": "4 Ba at 3.17 Å"}, "lowest_mixture_of_other_formulas": [{"formula": "BaCl2", "space_group": "Pnma", "share_of_atoms": 0.5, "formation_energy_eV_per_atom": -3.03, "structure_is_from": "the Materials Project"}, {"formula": "BaBrCl", "space_group": "Pnma", "share_of_atoms": 0.5, "formation_energy_eV_per_atom": -2.83, "structure_is_from": "the Materials Project"}], "energy_above_that_mixture_meV_per_atom": 46}, "notes_on_the_results": {"notes": ["Through its 2 Br and 6 Cl, Ba shares edges with 12 Ba.", "The relaxed crystal is itself among the listed phases, one from OQMD.", "No moments survive from a start with parallel spins.", "The band gap is direct, at M. The conduction bands are as low at Γ, to within 0.01 eV."], "on_the_method": {"known_error": "On compounds with a large volume per atom in our tests, it missed measured formation enthalpies by 0.06 eV per atom and volumes by 1.7% on average. Its competing phases and elements may have used any of our builds. Put on one zero, their energies agreed within 0.13 meV per atom in nine of ten, but about one magnetic run in fifty ended in another state."}}, "run_times": {"relaxation_and_ground_state": ["The learned potential PET-MAD, first guess at the structure, which DFT may not use (6 atoms): 17 s on 4 vCPUs (AMD EPYC).", "r²SCAN+rVV10 single point, 2 runs (6 atoms): 9 s (245 k-points) and 14 s (75 k-points, spin-polarised) on 4 vCPUs (Intel Xeon).", "r²SCAN+rVV10 relaxation (6 atoms, 75 k-points, 4 steps): 12 s on 4 vCPUs (Intel Xeon).", "r²SCAN+rVV10 single point with band energies, 2 runs (6 atoms, 75 k-points): 10 s (bands at 6 k-points) and 13 s (bands at 40 k-points) on 4 vCPUs (Intel Xeon).", "Together these used 5.0 vCPU-minutes."]}}